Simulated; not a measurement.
{"formula": "Li4Ba3Sb4", "space_group": "Immm", "property": "relaxed structure and formation energy", "method": {"name": "r²SCAN+rVV10", "program": "dft", "known_error": "On compounds with a large volume per atom in our tests, it missed measured formation enthalpies by 0.06 eV per atom and volumes by 1.7% on average. Its competing phases and elements may have used one too. Put on one zero, their energies agreed within 0.13 meV per atom in nine of ten, but about one magnetic run in fifty ended in another state."}, "notes": ["A learned potential took the relaxation's first steps, and DFT finished it. No distortion of lower symmetry was looked for, except any that an order of spins or orbitals brings, so the crystal may be unstable against one.", "The values with spin–orbit coupling rest on a further run, with no atom moved. All the others leave it out.", "The hull is built from a list of measured and predicted phases of these elements, in the same method. Most of those were relaxed by a learned potential and then loosely by DFT, which in a few left the potential's cell as it was.", "A label such as Ba1 counts that element's sites, in the structure's order.", "The formation energy is relative to bcc Li, bcc Ba and rhombohedral Sb.", "Our list of phases has no other structure of this formula, so none was compared."], "caution": "Some of these results are doubtful; see the notes after them.", "structure": {"cell": {"a": 5.006, "b": 7.627, "c": 16.466}, "sites": [["Li", "8l", 0, 0.3065, 0.3246], ["Ba", "2a", 0, 0, 0], ["Ba", "4j", 0.5, 0, 0.3677], ["Sb", "4h", 0, 0.1854, 0.5], ["Sb", "4i", 0, 0, 0.2131]], "relaxed_in": "r²SCAN+rVV10", "before_relaxation": {"source": "a calculated one from the Materials Project", "space_group": "Immm", "cell": {"a": 5.034, "b": 7.708, "c": 16.6}, "sites": [["Li", "8l", 0, 0.3061, 0.3243], ["Ba", "2a", 0, 0, 0], ["Ba", "4j", 0.5, 0, 0.3677], ["Sb", "4h", 0, 0.1845, 0.5], ["Sb", "4i", 0, 0, 0.2131]]}}, "values": {"formation_energy_eV_per_atom": -1.072, "energy_above_hull_meV_per_atom": 0, "cohesive_energy_eV_per_atom": 3.29, "band_gap_eV": 0.0, "states_at_fermi_level_per_eV_per_atom": 0.06, "unenhanced_sommerfeld_coefficient_mJ_per_K2_per_mol_of_atoms": 0.15, "density_g_per_cm3": 4.9, "volume_Å3_per_atom": 28.58, "magnetic_order": "none", "formation_energy_with_spin_orbit_eV_per_atom": -1.073, "band_gap_with_spin_orbit_eV": 0.0, "states_at_fermi_level_with_spin_orbit_per_eV_per_atom": 0.08, "dimensions_of_bonding": 3, "is_polar": false, "nearest_neighbours_Å": {"Sb–Sb": 2.83, "Li–Li": 2.95, "Li–Sb": 2.97, "Ba–Sb": 3.47, "Li–Ba": 3.49}, "neighbours": {"Li": "1 Li at 2.95 Å, 4 Sb (3 at 2.97 and 1 at 3.03 Å) and 3 Ba (1 at 3.49 and 2 at 3.50 Å)", "Ba1": "6 Sb (4 at 3.47 and 2 at 3.51 Å), 8 Li at 4.10 Å and 4 Ba at 4.39 Å", "Ba2": "6 Li (2 at 3.49 and 4 at 3.50 Å), 8 Sb (2 at 3.57, 4 at 3.61 and 2 at 4.04 Å) and 3 Ba (1 at 4.36 and 2 at 4.39 Å)", "Sb1": "1 Sb at 2.83 Å, 2 Li at 3.03 Å and 6 Ba (2 at 3.47 and 4 at 3.61 Å)", "Sb2": "6 Li at 2.97 Å and 5 Ba (1 at 3.51, 2 at 3.57 and 2 at 4.04 Å)"}, "lowest_mixture_of_other_formulas": [{"formula": "LiBaSb", "space_group": "P6_3/mmc", "share_of_atoms": 0.545, "formation_energy_eV_per_atom": -1.148, "structure_is_from": "the Materials Project"}, {"formula": "Li2BaSb2", "space_group": "I4/mmm", "share_of_atoms": 0.455, "formation_energy_eV_per_atom": -0.953, "structure_is_from": "OQMD"}], "energy_above_that_mixture_meV_per_atom": -13}, "notes_on_the_results": {"notes": ["The states at the Fermi level are averaged over about 0.1 eV. Its bands overlap so little that this average may be what gives it most of them, so they and the Sommerfeld coefficient are only rough.", "The relaxed crystal is itself among the listed phases, one from the Materials Project, and the Materials Project or the COD lists a sample in its space group.", "No moments survive from a start with parallel spins.", "It has no gap, as the valence and conduction bands overlap, by at least 0.14 eV.", "With spin–orbit coupling it has no gap, as the valence and conduction bands overlap by at least 0.12 eV. Without it there is none, as they overlap by at least 0.14 eV. The two overlaps come from different k-points, so a change in them needn't all be the coupling's.", "Its bands, in r²SCAN+rVV10, touch or overlap only slightly, and that functional can close a real gap."]}, "run_times": {"relaxation_and_ground_state": ["r²SCAN+rVV10 single point, 2 runs (11 atoms): 14 s (36 k-points, spin-polarised) and 15 s (135 k-points, light settings) on 4 vCPUs (AMD EPYC).", "r²SCAN+rVV10 single point, 2 runs (11 atoms): 7 s (320 k-points) and 8 s (135 k-points, spin-polarised, light settings) on 16 vCPUs (AMD EPYC).", "r²SCAN+rVV10 relaxation, 2 runs (11 atoms, 5 steps): 11 s (60 k-points) and 12 s (135 k-points) on 16 vCPUs (AMD EPYC).", "r²SCAN+rVV10 single point with band energies, 2 runs (11 atoms, 135 k-points): 11 s (bands at 136 k-points) and 19 s (bands at 408 k-points) on 16 vCPUs (AMD EPYC).", "r²SCAN+rVV10 single point with band energies (11 atoms, 135 k-points, bands at 11 k-points): 15 s on 4 vCPUs (AMD EPYC).", "r²SCAN+rVV10 single point with density of states (11 atoms, 72 k-points, 576-point k-mesh for the density of states): 11 s on 16 vCPUs (AMD EPYC).", "r²SCAN+rVV10+SOC single point with density of states (11 atoms, 72 k-points, 576-point k-mesh for the density of states): 29 s on 16 vCPUs (AMD EPYC).", "r²SCAN+rVV10+SOC single point with band energies (11 atoms, 72 k-points, bands at 12 k-points): 14 s on 16 vCPUs (AMD EPYC).", "Together these used 35 vCPU-minutes."]}}